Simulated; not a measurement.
{"property": "binding of a point defect to a dislocation", "host": "GaN", "host_structure": "wurtzite", "dislocation": "threading edge (a-type) dislocation", "burgers_vector": "1/3⟨11-20⟩, 3.18 Å long", "line": "[0001]", "glide_plane": "{1-100}", "form": "8 ring (rings as seen along the line), which in r²SCAN lies 0.12 eV/Å above the lowest form found", "defect": "Co in place of Ga", "series": ["Substitutes for Ga, and its vacancy, at the threading edge (a-type) dislocation (8 ring) in GaN, by defect", "Co in place of Ga at the dislocations of GaN, by dislocation"], "definition": "The defect's energy in the perfect crystal less that at its best place found at the core, each over the same cell without it, so that a positive value means attraction. The defect is defined by the atoms added and removed, and may take any shape. The main value has the Fermi level at the middle of each method's own gap, and on each side the charge that HSE06 makes stable there, among those found. The cores' own bands keep their filling.", "cell": "A periodic cell of 680 atoms, 10.4 Å long along the line, has two straight dislocations of opposite sign. Each lies 18 Å from the nearest other, and the cell was strained to cancel its mean stress, except along the line. One dislocation takes the defect.", "method": "Plane-wave PAW DFT in our DFT code, at 0 K, with no vibrations or spin–orbit coupling. Every run has a cutoff of 330 eV (the middle of its fade, and below the program's default for many elements) and Gaussian smearing of 0.01 eV. r²SCAN relaxed the structures, at its own lattice. The values in HSE06 and a dielectric-dependent r²SCAN hybrid (18.4% exact exchange, which is 1/ε∞ in r²SCAN) are single points on those. Each supercell's energy follows our DFT code's search for lower electronic states, magnetic ones included. The reference is a perfect supercell of 672 atoms with the same length along the line. Forces are under 0.02 eV/Å, at the k-point (¼, ¼, ¼). Charged cells have Kumagai and Oba's correction, with r²SCAN's static permittivity (a mean of 9.9), and the two cells are aligned by the potential at the atoms farthest from the cores. A charge counts only where our own test finds its carriers bound to the defect, and not spread through the cell or along a core. A carrier that only a hybrid's own relaxation would trap is missed.", "search": "At the core the learned potential PET-OMat made 61 relaxations, from unlike sites and from random leaps. At each charge of the main search another learned potential relaxed 41 starts. DFT relaxed 19 structures: the lowest of those and some sites picked for their strain or bonding, and at other charges its own lowest. The perfect crystal was searched likewise, with 5 in DFT.", "known_errors": "This kind of calculation missed its small check against measurements. In Si, r²SCAN binds neutral O 44% and neutral B 90% more strongly than measured, and neutral Au 53% more weakly, though measurements average over sites. A weaker check of sites, mostly against images of nitride alloys, passed with 9 of 10: in eight cases in GaN, AlN and diamond (four from one experiment) r²SCAN puts the solute on the observed side of the core, as its size alone would, and in GaN it picks the dislocation that gathers more Al, but not the one that gathers more Mg. Binding energies in other hosts, and the charge levels, are unchecked. In 15 repeats, a cell with 1.8 times the atoms changed r²SCAN's binding by 0.025 eV (3%) on average, and by up to 0.08 eV (20%) for a charged dopant in GaAs. In 5, a longer line changed it by 0.016 eV (1%) on average. In 29 random cases, two searches from different seeds, one twice as wide and neither with exchanges of atoms, gave main values within 0.05 eV in 25. For a vacancy and an interstitial in SiC they differed by 0.6 and 0.7 eV (19 and 66%). In 6 cases the energy at some charge differed by over 0.1 eV, so the other charges and the levels are less sure. On 67 bindings in 14 semiconductors, r²SCAN in VASP differed by 0.024 eV (2%) on average, and at most by 0.18 eV (43%), for Cu in InP. That leaves out five in which VASP ended in another spin state, and those in which it gave no value. In 58 tests of r²SCAN, PBEsol and RPBE on small cells, these settings gave forces within 0.5% of those at 600 eV with the default cores.", "doubts": ["Some of these results are doubtful; see the notes after them."], "charge": {"at_the_core": -1, "in_the_perfect_crystal": -1}, "binding_energy_eV": {"r²SCAN": 0.89, "HSE06": 0.89, "dielectric-dependent r²SCAN hybrid": 0.95}, "agreement": "All find attraction. They span 0.06 eV, or 7% of their mean size.", "by_charge": {"+2": {"r²SCAN at the core": "leaves holes in a band", "r²SCAN in the perfect crystal": "leaves holes in a band"}, "+1": {"r²SCAN at the core": "3 N at 1.72–1.80 Å, 3.0 μB", "r²SCAN in the perfect crystal": "4 N at 1.90–1.91 Å, 5.0 μB", "binding_eV": {"r²SCAN": 1.71, "HSE06": 1.65}}, "0": {"r²SCAN at the core": "3 N at 1.77–1.87 Å, 4.0 μB", "r²SCAN in the perfect crystal": "4 N at 1.94–1.96 Å, 4.0 μB", "binding_eV": {"r²SCAN": 1.09, "HSE06": 0.92}}, "−1": {"r²SCAN at the core": "4 N at 2.02–2.31 Å, 3.0 μB", "r²SCAN in the perfect crystal": "4 N at 2.01–2.02 Å, 3.0 μB", "binding_eV": {"r²SCAN": 0.89, "HSE06": 0.89}}, "−2": {"r²SCAN at the core": "4 N + 1 Ga at 2.21–2.47 Å, 2.0 μB, but not stable while the clean core is neutral, so the core itself may hold these carriers", "r²SCAN in the perfect crystal": "leaves electrons in a band"}}, "charge_levels": {"about": "Transitions between the charges that count, in eV above the perfect crystal's valence edge, so with no shallow, hydrogen-like ones. HSE06 has only the charges that r²SCAN makes stable in or near its gap, at the core or in the crystal. The core's are given only within the window in which the clean core stays neutral, as judged by the clean array's bands and by opening or forming a bond to trap two carriers, with like trials of one. Here it's narrowed by a deeper trap, which separate runs found by relaxing a guest's charged form without the guest.", "r²SCAN": {"crystal's_gap": 2.37, "in_the_perfect_crystal": {"+1/0": 0.14, "0/−1": 1.27}, "window": [0.5, 2.03], "at_the_core": {"+1/0": 0.77, "0/−1": 1.46}, "binding_eV_with_the_Fermi_level_at_the_window's_ends": [1.35, 0.89]}, "HSE06": {"crystal's_gap": 3.21, "in_the_perfect_crystal": {"+1/0": 0.08, "0/−1": 1.48}, "window": [0.65, 2.76], "at_the_core": {"+1/0": 0.8, "0/−1": 1.52}, "binding_eV_with_the_Fermi_level_at_the_window's_ends": [1.08, 0.89]}}, "by_place": {"about": "r²SCAN's binding at each unlike place that it relaxed, with the charge 0 there and in the perfect crystal.", "columns": ["x from the core's middle (Å)", "y", "the clean site's volume (% over the crystal's)", "nearest atoms", "binding (eV)"], "rows": [[-0.1, -0.6, 6.8, "3 N at 1.77–1.87 Å", 1.09], [-0.9, 2.6, 15.6, "3 N at 1.79–1.96 Å", 0.93], [1.4, -1.4, -8.3, "4 N at 1.79–1.94 Å, with 2 μB, for 4 in the crystal", 0.66], [2.6, -0.2, -2.6, "4 N at 1.91–2.07 Å, with 2 μB, for 4 in the crystal", 0.44], [-12.0, 0.3, -1.0, "4 N at 1.94–1.96 Å", 0.03, "between the dislocations"]]}, "structures_in_r²SCAN": {"about": "Of the main states. Atoms are given in Å from the guest, with z along the line, and at the core y normal to {1-100}. The crystal's nearest neighbours are 1.95 Å apart. A Löwdin charge depends on its basis, and suits only a comparison of the two places.", "clean_core": {"period_ang": 5.18, "in_5.18_ang_of_line": {"rings_of_3_4_5_or_7_atoms": {}, "atoms_without_their_four_usual_neighbours": {"Ga bonded to 3 N": 1, "N bonded to 3 Ga": 1}}, "shortest_and_longest_bonds_ang": {"Ga–N": [1.82, 2.22]}, "least_and_greatest_bond_angle_deg": [90, 129]}, "at_the_core": {"ang_from_the_core's_middle": 2.4, "side": "away from the extra half-plane (stretched)", "clean_site's_Voronoi_volume_percent_over_the_crystal's": 15.6, "clean_site's_neighbours": {"N": 4}, "electron's_potential_energy_at_the_clean_site_over_the_far_atoms'_eV": -0.58, "nearest_atoms": "4 N at 2.02–2.31 Å", "ang_off_its_site": 0.08, "host_atoms_that_moved_over_0.3_bonds": 0, "Lowdin_charge_e": 1.24, "moment_added_to_the_cell_muB": 3.0, "guest's_Hirshfeld_moment_muB": 2.57, "charge_correction_eV": 0.05, "atoms": ["Co 0.00 0.00 0.00", "N 0.01 0.06 2.02", "N 0.01 1.98 -0.64", "N -2.03 -0.76 -0.66", "N 2.06 -0.80 -0.67", "Ga 0.04 -2.93 0.05", "Ga 0.01 1.91 2.56", "N 0.00 0.06 -3.20", "Ga 0.01 1.92 -2.59", "Ga -1.87 -0.75 2.53", "Ga 1.90 -0.79 2.53", "Ga 1.70 2.84 -0.03", "Ga -1.66 2.86 -0.03", "N 0.04 -2.76 1.87", "Ga -1.94 -0.76 -2.62", "Ga 1.98 -0.79 -2.62"]}, "in_the_perfect_crystal": {"nearest_atoms": "4 N at 2.01–2.02 Å", "ang_off_its_site": 0.01, "host_atoms_that_moved_over_0.3_bonds": 0, "Lowdin_charge_e": 1.22, "moment_added_to_the_cell_muB": 3.0, "guest's_Hirshfeld_moment_muB": 2.5, "charge_correction_eV": 0.05, "atoms": ["Co 0.00 0.00 0.00", "N 1.64 -0.95 -0.66", "N 0.00 1.90 -0.66", "N -1.65 -0.95 -0.66", "N 0.00 0.00 2.02", "Ga 1.59 -0.92 -2.57", "Ga 0.00 1.84 -2.57", "Ga -1.59 -0.92 -2.57", "Ga 1.58 -0.91 2.59", "Ga -1.58 -0.91 2.59", "Ga 0.00 1.82 2.59", "Ga 3.17 -0.01 0.00", "Ga 1.59 -2.74 0.00", "Ga 1.58 2.75 0.00", "Ga -3.17 -0.01 0.00", "Ga -1.59 -2.74 0.00", "Ga -1.58 2.75 0.00", "N 0.00 0.00 -3.23"]}}, "notes_on_the_results": {"doubts": ["With the guest replaced by Ga again, the dislocation relaxed up to 0.29 eV below the clean cell in r²SCAN. In every method such a fall is taken off the binding of each state whose core has changed in that way, which the main one's hasn't. A state that is only about halfway there is unsure by the whole fall, and a level includes any difference between its two charges' falls."]}, "run_times": ["r²SCAN relaxation of the host alone in the dipole's cell, with a search for lower electronic states, in our DFT code (680 atoms): 1,029 s on 32 vCPUs (AMD EPYC).", "a search of a defect's sites and shapes, with the learned potential PET-OMat, 2 runs (672 to 680 atoms): 139 to 168 s each on 16 vCPUs (AMD EPYC).", "r²SCAN relaxation of the defect in the dipole's cell, with a search for lower electronic states, in our DFT code, 19 runs (680 atoms): 79 to 305 s each on one H100.", "relaxations with a learned potential, and not DFT, 10 runs (672 to 680 atoms): 4 to 16 s each on one shared H100.", "r²SCAN relaxation of the host after the guest has left, in the dipole's cell, with a search for lower electronic states, in our DFT code, 3 runs (680 atoms): 39 to 53 s each on one H100.", "HSE06 single point of the defect in the dipole's cell, with a search for lower electronic states, in our DFT code, 4 runs (680 atoms): 262 to 429 s each on one H100.", "HSE06 single point of the host alone in the dipole's cell, with a search for lower electronic states, in our DFT code (680 atoms): 77 s on one H200.", "r²SCAN relaxation of carriers that the clean core traps, in the dipole's cell, with a search for lower electronic states, in our DFT code, 2 runs (680 atoms): 3,060 to 13,334 s each on 32 vCPUs (AMD EPYC).", "r²SCAN relaxation of carriers that the clean core traps, in the dipole's cell, with a search for lower electronic states, in our DFT code, 7 runs (680 atoms): 47 to 89 s each on one H100.", "HSE06 single point of carriers that the clean core traps, in the dipole's cell, with a search for lower electronic states, in our DFT code (680 atoms): 86 s on one H100.", "dielectric-dependent r²SCAN hybrid single point of the defect in the dipole's cell, with a search for lower electronic states, in our DFT code (680 atoms): 598 s on one H100.", "dielectric-dependent r²SCAN hybrid single point of the host alone in the dipole's cell, with a search for lower electronic states, in our DFT code (680 atoms): 110 s on one H100.", "r²SCAN relaxation of the host alone in the perfect supercell, with a search for lower electronic states, in our DFT code (672 atoms): 531 s on 32 vCPUs (AMD EPYC).", "r²SCAN relaxation of the defect in the perfect supercell, with a search for lower electronic states, in our DFT code, 5 runs (672 atoms): 71 to 440 s each on one H100.", "HSE06 single point of the defect in the perfect supercell, with a search for lower electronic states, in our DFT code, 3 runs (672 atoms): 191 to 1,249 s each on one H100.", "HSE06 single point of the host alone in the perfect supercell, with a search for lower electronic states, in our DFT code (672 atoms): 81 s on one H100.", "dielectric-dependent r²SCAN hybrid single point of the defect in the perfect supercell, with a search for lower electronic states, in our DFT code (672 atoms): 265 s on one H100.", "dielectric-dependent r²SCAN hybrid single point of the host alone in the perfect supercell, with a search for lower electronic states, in our DFT code (672 atoms): 99 s on one H200."]}